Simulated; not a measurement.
{"formula": "ScCrAs2", "space_group": "R-3m", "property": "plasma frequency and Fermi velocity", "method": {"name": "r²SCAN", "program": "The DFT code and BoltzTraP2 26.3.1", "known_error": "In our tests on 28 metals, its plasma frequencies missed the measured ones by 13% in the median and were mostly too high, most of all in the magnets Fe and FeSn, at 1.7 and 2.6 times the measured."}, "notes": ["BoltzTraP2 interpolated the bands from 826 irreducible k-points. The sums over the Fermi surface are at 300 K, without spin–orbit coupling. The plasma frequency is Drude's, unscreened. All electrons are taken to have one mean free path λ, which isn't calculated. Correlations that make electrons heavier are left out.", "These are the figures of the magnetic order that is given, and can change much with that order.", "The remaining notes are on the crystal's structure and ground state.", "r²SCAN puts the magnetic metals Cr, Fe and Co too low in energy beside many of their compounds, so one that has been made can seem unstable, most of all where that element is among its competing phases.", "r²SCAN can give a metal moments that are too large, or that the real one lacks, and can choose the wrong order."], "structure": {"cell": {"a": 3.796, "c": 17.776}, "sites": [["Sc", "3a", 0, 0, 0], ["Cr", "3b", 0, 0, 0.5], ["As", "6c", 0, 0, 0.2424]], "relaxed_in": "r²SCAN", "starting_structure": "a calculated one from the Alexandria database"}, "values": {"plasma_frequency_eV": 2.8, "rms_fermi_velocity_1e5_m_per_s": 7.17, "resistivity_times_mean_free_path_1e-16_ohm_m2": 46.7, "lowest_plasma_frequency_eV": 2.77, "highest_plasma_frequency_eV": 2.84, "resistivity_times_mean_free_path_along_best_axis_1e-16_ohm_m2": 44.9, "resistivity_times_mean_free_path_along_worst_axis_1e-16_ohm_m2": 47.6, "spin_polarisation_of_current_percent": -17}, "ground_state": {"method": "r²SCAN", "program": "dft", "energy_above_hull_meV_per_atom": 62, "magnetic_order": "ferromagnetic"}, "notes_on_the_results": {"notes": ["The plasma frequency is 2.77 eV in the ab plane and 2.84 along c, with a root mean square of 2.80.", "The resistivity times λ is 47.6 × 10⁻¹⁶ Ω m² in the ab plane and 44.9 along c, with a harmonic mean of 46.7.", "The mean plasma frequency is 1.81 eV for the majority spin and 2.13 eV for the minority spin, which add in squares. In these sums the two spins have 0.05 and 0.06 states per eV and atom, with root-mean-square velocities of 7.07 and 7.24 × 10⁵ m/s. With one relaxation time, the current's spin polarisation is 17%, in favour of the minority spin."]}, "run_times": {"this_property": ["r²SCAN single point with band energies, 5 runs (4 atoms, 3,136 k-points, spin-polarised): from 9 s (bands at 320 k-points) to 21 s (bands at 290 k-points) on 16 vCPUs, summing to 75 s.", "BoltzTraP2, band interpolation and Boltzmann transport, 3 runs (4 atoms, 8 bands): from 13 s (132 irreducible k-points) to 15 s (290 irreducible k-points) on 4 vCPUs (AMD EPYC), summing to 41 s.", "Together these used 23 vCPU-minutes."]}}